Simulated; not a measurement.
{"formula": "RbYZnBr6", "space_group": "P312", "property": "band gap", "method": {"name": "HSE06, without phonons or spin–orbit coupling, but for the values that name the coupling", "program": "dft"}, "notes": ["HSE06's band edges were sought on its k-mesh, at points where the ground state's bands lie at or near their edges, and where its own levels pointed to a narrower gap. So a place that symmetry doesn't fix is usually taken from those bands, and is only rough.", "The change that spin–orbit coupling makes to the gap is from HSE06 made self-consistent with it.", "Coordinates of k are in the reciprocal axes of the conventional cell."], "structure": {"cell": {"a": 7.001, "c": 7.406}, "sites": [["Rb", "1a", 0, 0, 0], ["Y", "1d", "1/3", "2/3", 0.5], ["Zn", "1f", "2/3", "1/3", 0.5], ["Br", "6l", 0.379, 0.018, 0.7103]], "relaxed_in": "r²SCAN+rVV10", "starting_structure": "a calculated one from the Alexandria database"}, "values": {"band_gap_eV": 4.63, "gap_type": "indirect, but nearly direct", "valence_top_at": "near k = (0, 0, 0.33)", "conduction_bottom_at": "Γ", "least_direct_gap_eV": 4.64, "least_direct_gap_at": "Γ", "band_gap_with_spin_orbit_eV": 4.47, "least_direct_gap_with_spin_orbit_eV": 4.48}, "ground_state": {"method": "r²SCAN+rVV10", "program": "dft", "energy_above_hull_meV_per_atom": 55, "band_gap_eV": 3.87, "magnetic_order": "none"}, "notes_on_the_results": {"notes": ["At their nearest, the two edges' k-points lie 0.28 Å⁻¹ apart."], "on_the_method": {"known_error": "In our tests on ten ionic halides to which it gave 4 to 6 eV, HSE06 was 1.1 to 2.6 eV narrower than the measured band gap."}}, "run_times": {"this_property": ["HSE06 single point with band energies, 2 runs (9 atoms, 3×3×3 k-mesh): 13 s (bands at 1 k-point) and 28 s (bands at 4 k-points) on 16 vCPUs (Intel Xeon).", "r²SCAN+SOC single point with band energies (9 atoms, 3×3×3 k-mesh, with a search for the band edges over many further k-points): 15 s on 16 vCPUs (Intel Xeon).", "HSE06+SOC single point (9 atoms, 3×3×3 k-mesh): 46 s on 16 vCPUs (Intel Xeon).", "HSE06+SOC single point with band energies (9 atoms, 3×3×3 k-mesh, bands at 1 k-point): 2.0 min on 16 vCPUs (Intel Xeon).", "r²SCAN single point, 2 runs (9 atoms): 7 s (48 k-points) and 13 s (150 k-points) on 4 vCPUs (Intel Xeon).", "r²SCAN single point with band energies, 2 runs (9 atoms, 48 k-points): 13 s (bands at 10 k-points) and 22 s (bands at 33 k-points) on 4 vCPUs (Intel Xeon).", "Together these used 63 vCPU-minutes."]}}